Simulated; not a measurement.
{"formula": "Cu2HgSiTe4", "space_group": "I-42m", "property": "point defect", "of": {"defect": "Cr on Cu's site"}, "method": {"name": "r²SCAN+rVV10 supercell at one k-point, searched from several starting structures in PBEsol, corrected for its size, and set against HSE06's band edges, with the energies of the states that are stable or nearly so from a larger supercell of 128 atoms", "program": "VASP 6.6.1, with our DFT code for the band edges and the permittivity, and pydefect 0.10.1 for the correction", "known_error": "Twenty-nine levels of Ti to Cu, nearly all in tetrahedral semiconductors, were 0.2 eV from measured ones on average, but both in gaps of over 3.5 eV were 0.8 too high; formation energies were 0.5 eV off for Schottky and Frenkel pairs, nearly all in halides, and a like calculation of neutral oxygen vacancies was 0.8 eV off; those tests had no larger supercell."}, "notes": ["Where Cr has a partly filled d or f shell, its levels are less sure, since r²SCAN misplaces such a shell.", "Only the nearest neighbours are listed, so longer bonds may be left out.", "The remaining notes are on the crystal's structure and ground state.", "The ground state's two gaps alone don't show whether spin–orbit coupling has inverted the bands.", "r²SCAN+rVV10 puts Cu's and Ag's filled d levels too high, so such a compound's gap is typically 0.6 to 1.1 eV too narrow, and can close.", "With spin–orbit coupling a gap in r²SCAN+rVV10 is usually too narrow, unless the bands are inverted, so it needn't be nearer the real one than the gap without."], "caution": "Some of these results are doubtful; see the notes after them.", "structure": {"cell": {"a": 6.116, "c": 11.78}, "sites": [["Cu", "4d", 0, 0.5, 0.25], ["Hg", "2a", 0, 0, 0], ["Si", "2b", 0, 0, 0.5], ["Te", "8i", 0.2295, 0.2295, 0.3646]], "relaxed_in": "r²SCAN+rVV10", "starting_structure": "a calculated one from the Materials Project"}, "values": {"host_band_gap_eV": 0.84, "stable_charges": [1, 0], "further_charges_may_be_stable": true, "transition_levels": [{"charges": "+1/0", "above_valence_band_eV": null, "below_conduction_band_eV": null}], "formation_energy_with_fermi_level_at_valence_band_top_eV": {"+1": null, "0": 1.55}, "formation_energy_with_fermi_level_in_mid_gap_eV": null, "growth_for_these_energies": {"favours_the_defect": "most", "chemical_potentials_from_elements_at_0_K_eV": {"Cr": -1.1, "Cu": -0.08}, "in_equilibrium_with": ["solid Cu₄Si from our own calculations", "solid HgTe from the Materials Project", "solid Cu₃SiTe₄ from Alexandria", "solid CrSiTe₃ from the Materials Project"]}, "unpaired_electrons": {"+1": 4, "0": 5}}, "ground_state": {"method": "r²SCAN+rVV10", "program": "our DFT code", "energy_above_hull_meV_per_atom": 0, "magnetic_order": "none"}, "notes_on_the_results": {"notes": ["Charges from +3 to −1 were calculated, in a supercell of 48 atoms whose images lie 11.3 Å apart. There, at one mean-value k-point, away from Γ, VASP relaxed 24 defect structures with PBEsol, and then, with r²SCAN+rVV10, the best at each charge that the defect held. A relaxation stops, often at its first step in the second functional, once it is predicted to gain under 4 meV more in the first or 8 meV in the second, and that gain is counted. One that runs out of steps may have up to 50 meV left. The size correction (after Kumagai and Oba) uses a static permittivity of 13.5 to 16.0 by axis, from our DFT code's perturbation theory with r²SCAN. That functional gives this crystal a direct gap of only 0.36 eV, so the permittivity is a rough one, from a coarse k-mesh that avoids the points of high symmetry.", "Aligned by the mean electrostatic potential, HSE06's valence-band top lies 0.41 eV below r²SCAN+rVV10's, and its conduction-band bottom 0.14 eV above r²SCAN+rVV10's, whose gap is 0.30 eV with the supercell's settings. These values leave out spin–orbit coupling, which narrows the ground state's gap by 0.16 eV. Unless it is said below, a deep level stays put while those edges move, so its depth changes by that edge's shift.", "With r²SCAN+rVV10, VASP also relaxed the states that are stable or nearly so in a larger supercell, of 128 atoms whose images lie 17.0 Å apart, and corrected them likewise. That changed their energies by +0.03 eV at +1 and 0.00 eV at 0. The results include those changes, while the structures, the relaxation that follows a capture and any other state's energy are the first cell's. Counting from the valence-band top, the first cell alone gave (+1/0) at 0.47 eV. Not all of that is settled.", "It isn't clear whether one of its orbitals shifts with a band edge from r²SCAN to HSE06, which leaves its donor level (between 0.41 and 0.82 eV below the conduction-band bottom) unsettled.", "At a charge of +1, with four unpaired electrons and 88% of the atoms' spin on one Cr, it has 4 Te at 2.69 Å, where Cu had 4 Te at 2.56 Å. At a charge of 0, with five unpaired electrons and 91% of the atoms' spin on one Cr, it has 4 Te at 2.69 Å, where Cu had 4 Te at 2.56 Å.", "At a charge of 0 the defect can capture a hole from the valence-band top, which frees 0.44 eV. Its luminescence isn't settled, since its level (+1/0) turns on whether one of its orbitals moves with a band edge, which is in doubt, so these numbers are only for information. The atoms then move, by 1.8 amu^½ Å in mass-weighted distance, and give 0.06 eV to phonons, so the emission peaks at 0.38 eV. Of that relaxation, 0.03 eV is the correction for the cell's size, mostly for the ions' polarisation beyond it. The motion and its forces are only those within the cell. They relax too little within the cell for the phonons' energy to be told from noise, but by a classical estimate the band is 0.13 eV wide at half its height at 300 K. As it came, that energy is 21 meV, for a Huang–Rhys factor of 2.7, which is only for information. The two states' parabolas cross 0.64 eV up, which is the classical barrier to capture without light. Any error in HSE06's gap passes into these energies.", "These numbers aren't settled, and are only for information. With the Fermi level at the valence-band top, the formation energy came out at 2.92 eV at a charge of +3, 1.44 eV at +2 and 1.11 eV at +1. Counted from the valence-band top, the runs put the level (+1/0) at 0.43 eV. In mid-gap the formation energy came out at 1.54 eV.", "With the Fermi level at the valence-band top, the formation energy is 4.89 eV at a charge of −1. By these runs that charge is never stable, and in a larger cell the defect may not keep it."]}, "run_times": {"this_property": ["Our DFT code, r²SCAN single point, 2 runs (8 atoms): 7 s (75 k-points) and 16 s (200 k-points) on 4 vCPUs (AMD EPYC).", "Our DFT code, r²SCAN single point with band energies, 4 runs (8 atoms, 5×5×5 k-mesh): from 11 s (bands at 3 k-points) to 19 s (bands at 70 k-points) on 4 vCPUs (AMD EPYC), summing to 55 s.", "Our DFT code, HSE06 single point with band energies (8 atoms, 75 k-points, bands at 2 k-points): 59 s on 16 vCPUs (AMD EPYC).", "Our DFT code, HSE06 single point (8 atoms, 75 k-points): 40 s on 16 vCPUs (AMD EPYC).", "Our DFT code, r²SCAN DFPT permittivity and Born charges with their ground state (8 atoms, 75 k-points): 3.9 min on 16 vCPUs (AMD EPYC).", "Our DFT code, r²SCAN DFPT Γ-point phonons with their ground state (8 atoms, 75 k-points): 12 min on 16 vCPUs (AMD EPYC).", "pydefect, finite-size charge corrections, 29 runs: 2 to 4 s each on 4 vCPUs (AMD EPYC), summing to 93 s.", "Its runs, timed or not, include those on the perfect crystal, and any on an element, but not those behind its hull of competing phases."]}}